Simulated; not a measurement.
{"formula": "BaCaZnP2", "space_group": "Cmc2_1", "property": "point defect", "of": {"defect": "Zn vacancy"}, "method": {"name": "DD-RSH-CAM supercell at one k-point, with the atoms held where r²SCAN+rVV10 left them after a search in PBEsol, and corrected for its size", "program": "VASP 6.6.1, with our DFT code for the band gap and the permittivities, and pydefect 0.10.1 for the correction"}, "notes": ["Charges from +4 to −2 were calculated, in a supercell of 50 atoms whose images lie 10.9 Å apart. There, at one mean-value k-point, away from Γ, VASP relaxed 33 defect structures with PBEsol, and then, with r²SCAN+rVV10, the best at each charge that the defect held. A relaxation stops, often at its first step in the second functional, once it is predicted to gain under 4 meV more in the first or 8 meV in the second, and that gain is counted. One that runs out of steps may have up to 50 meV left. The size correction (after Kumagai and Oba) uses a static permittivity of 15.6 to 18.4 by axis."], "caution": "Some of these results are doubtful; see the notes after them.", "values": {"host_band_gap_eV": 1.27, "stable_charges": [4, -2], "transition_levels": [{"charges": "+4/-2", "above_valence_band_eV": 0.28, "below_conduction_band_eV": 0.98}]}, "structure": {"cell": {"a": 4.205, "b": 16.826, "c": 6.932}, "sites": [["Ba", "4a", 0, 0.2021, 0], ["Ca", "4a", 0, 0.0251, 0.2988], ["Zn", "4a", 0, 0.4114, 0.1404], ["P", "4a", 0, 0.1563, 0.5543], ["P", "4a", 0, 0.446, 0.5078]], "relaxed_in": "r²SCAN+rVV10", "starting_structure": "a calculated one from the Open Quantum Materials Database"}, "ground_state": {"method": "r²SCAN+rVV10", "program": "our DFT code", "energy_above_hull_meV_per_atom": 0, "magnetic_order": "none"}, "notes_on_the_results": {"notes": ["VASP then ran DD-RSH-CAM on six of the defect's structures and on the perfect cell, with the atoms held. Those are the states that were stable in r²SCAN or might become so, and the hybrid hasn't tested any other charge. The valence-band top is the perfect cell's highest level, moved by r²SCAN's step from its k-point to the true top, and the gap of 1.3 eV is DD-RSH-CAM's by our DFT code. DD-RSH-CAM's share of exact exchange falls from 100% at short range to 11% at long range, which is the inverse of the crystal's electronic permittivity, and is half way between at 0.4 Å.", "As the Fermi level rises through the gap, the defect's charge goes from +4 to −2. (+4/−2) lies 0.28 eV above the valence-band top and 0.98 eV below the conduction-band bottom. It takes more than one electron at once (negative U), and there the charge +3 lies 0.19 eV higher, +2 lies 0.16 eV higher, +1 lies 0.49 eV higher, 0 lies 0.43 eV higher by a hydrogen-like estimate and −1 lies 0.17 eV higher by a hydrogen-like estimate.", "Counting from the valence-band top, the study from r²SCAN+rVV10's energies, in HSE06's gap of 1.2 eV, has (+4/−2) at 0.14 eV. That puts (+4/−2) 1.05 eV below HSE06's conduction-band bottom.", "At a charge of −2, its 4 nearest P (at first 2.46 to 2.61 Å away) move about 0.2 Å outwards. At a charge of +4, one P atom nearby moves 2.6 Å, into the empty site, and then has 3 P at 2.27 to 2.31 Å.", "At a charge of 0 or above, the vacancy's holes can bond the anions around it in many ways. So further starting structures brought those anions together, or moved one towards the empty site. The most promising new structures, if any, were also relaxed in r²SCAN+rVV10, and count where it finds them clearly lower. A still lower one isn't ruled out. That near the valence-band top, and at so high a charge, (+4/−2) may not lie in the gap at all, given the error of the correction for the cell's size.", "At a charge of +4 it has in effect become P on Zn's site beside a vacancy of P. No barrier to that change was calculated, so a plain vacancy may persist, with other levels. Only the nearest neighbours are listed, so longer bonds may be left out.", "The remaining notes are on the crystal's structure and ground state.", "At its size, the gap in r²SCAN+rVV10 is typically 20 to 40% too narrow, by our tests, and can be under half the real one."], "on_the_method": {"known_error": "This sort of defect wasn't checked systematically, but donors' levels deeper than 0.1 eV were 0.4 eV from measured ones on average, and anion vacancies' 0.2 eV."}}, "run_times": {"this_property": ["Our DFT code, r²SCAN DFPT permittivity and Born charges with their ground state (10 atoms, 135 k-points, further k-points of its own for the field's response): 64 s on 16 vCPUs (AMD EPYC).", "Our DFT code, RPA@r²SCAN dielectric matrix at one q-point with its ground state (10 atoms, 4 k-points, 1,023 empty bands, 150 eV screening cutoff): 16 s on 16 vCPUs (AMD EPYC).", "Our DFT code, DD-RSH-CAM single point (10 atoms, 80 k-points): 2.8 min on 16 vCPUs (Intel Xeon).", "Our DFT code, r²SCAN single point, 2 runs (10 atoms): 11 s (48 k-points) and 21 s (162 k-points) on 4 vCPUs (AMD EPYC).", "Our DFT code, r²SCAN single point with band energies (10 atoms, 135 k-points, bands at 99 k-points): 15 s on 16 vCPUs (AMD EPYC).", "Our DFT code, r²SCAN single point with band energies (10 atoms, 135 k-points, bands at 8 k-points): 18 s on 4 vCPUs (AMD EPYC).", "Our DFT code, HSE06 single point (10 atoms, 80 k-points): 99 s on 16 vCPUs (AMD EPYC).", "Our DFT code, r²SCAN single point with band energies (10 atoms, 135 k-points, bands at 4 k-points): 17 s on 4 vCPUs (AMD EPYC).", "Our DFT code, r²SCAN DFPT Γ-point phonons, permittivity and Born charges with their ground state (10 atoms, 135 k-points, further k-points of its own for the field's response): 72 s on 16 vCPUs (AMD EPYC).", "pydefect, finite-size charge corrections, 35 runs: 1 to 3 s each on 4 vCPUs, summing to 76 s.", "Its runs, timed or not, include those on the perfect crystal, and the semilocal search for the defect's structures."]}}